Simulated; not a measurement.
{"formula": "PbZn(SO4)2", "space_group": "R-3", "property": "spin–orbit splittings at the band edges", "method": {"name": "r²SCAN with spin–orbit coupling", "program": "dft", "known_error": "In our tests on 11 semiconductors with no atom heavier than tellurium, r²SCAN's split-off energies were typically 5% under the measured ones (in Carrier and Wei, arXiv:cond-mat/0403409), while its gaps are usually too narrow, and its spin splittings have had only one test against measurement (Sakano et al., arXiv:1205.3005)."}, "notes": ["The bands, and so the gap, were made self-consistent with spin–orbit coupling, with no atom moved.", "The crystal has an inversion, which with time reversal keeps every level twofold, so no band's spins are split.", "Coordinates of k are in the reciprocal axes of the conventional cell.", "The remaining notes are on the crystal's structure and ground state.", "The gap in r²SCAN is typically 20 to 30% too narrow, by our tests.", "With spin–orbit coupling a gap in r²SCAN is usually too narrow, so it needn't be nearer the real one than the gap without."], "structure": {"cell": {"a": 4.81, "c": 21.465}, "sites": [["Pb", "3a", 0, 0, 0], ["Zn", "3b", 0, 0, 0.5], ["S", "6c", 0, 0, 0.2459], ["O", "6c", 0, 0, 0.3153], ["O", "18f", 0.0098, 0.2978, 0.225]], "relaxed_in": "r²SCAN", "starting_structure": "a calculated one from the Alexandria database"}, "values": {"r²SCAN_gap_without_the_coupling_eV": 4.89, "r²SCAN_gap_with_the_coupling_eV": 4.17, "valence_top_at": "zone-boundary point k = (0, 0.5, 1)", "conduction_bottom_at": "zone-boundary point k = (0, 0, 1.5)", "valence_spin_splitting_meV": 0, "valence_spin_splitting_coefficient_α_eV_Å": 0, "conduction_spin_splitting_meV": 0, "conduction_spin_splitting_coefficient_α_eV_Å": 0}, "ground_state": {"method": "r²SCAN", "program": "dft", "energy_above_hull_meV_per_atom": 15, "magnetic_order": "none"}, "notes_on_the_results": {"notes": ["Without the coupling, the conduction edge at the zone-boundary point k = (0, 0, 1.5) has three levels within 1.31 eV. With it, the second pair of levels there lies 1.74 eV higher than the first, and the third 2.62 eV higher. The closest fit to one threefold level has a split-off energy of 1.86 eV. That doesn't count as a value, since levels so far apart may be unrelated, and fit by chance.", "Without the coupling, the valence edge isn't a threefold level that lies clear of the other bands, so it gets no split-off energy."]}, "run_times": {"this_property": ["r²SCAN+SOC single point with band energies (12 atoms, 81 k-points, with a search for the band edges over many further k-points): 11 s on 16 vCPUs (Intel Xeon)."]}}